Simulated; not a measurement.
{"formula": "InSbSe", "space_group": "Cm", "property": "lattice thermal conductivity", "of": {"temperature_K": 600}, "method": {"name": "the phonons' Boltzmann equation with three-phonon, four-phonon and isotope scattering, and wave-like tunnelling between branches, on forces from r²SCAN+rVV10", "program": "The DFT code, phono3py 4.13 and FourPhonon 1.3, with our own scripts for the force constants", "known_error": "In our test of r²SCAN+rVV10 near 300 K on 14 crystals of layers or chains, and none of molecules, it was typically a factor of 1.4 from the measured value, and mostly too high."}, "notes": ["The crystal is taken as perfectly ordered, and any mixing of its elements on one kind of site, as in a solid solution, would usually lower the conductivity, and greatly if their masses differ widely.", "The conductivity is a mean over directions, for the perfect lattice as it is at 0 K, whether or not that survives to this temperature.", "The force constants were fitted to the forces in 244 randomly displaced supercells, with Born charges found by perturbation theory with r²SCAN.", "Across weak bonds the value is the least sure: in three layered crystals, other random supercells moved it by 11 to 24%, and the ratio of the best direction to the worst by up to 37%.", "The strongest bonds set the cubic forces' share, which says little of a loosely held atom.", "The carriers' medians are weighted by the heat that each mode carries, and that of the free path needn't be the product of the other two. These medians follow whichever modes still carry the heat, so more scattering can raise them.", "The carriers' speed along a direction is only its part that way, and the figures that name no direction are of the mean.", "Branches are counted from the lowest at each wavevector.", "The phonons' mesh has 2,090 wavevectors, and a listed mode's share of the heat is that of all its equivalent wavevectors together. The modes nearest Γ also stand for the longer waves that the mesh misses, so their shares, and those of the lowest frequencies, depend on the mesh. The four-phonon rates are sampled at random, so the lifetime and share of a mode that is scattered mostly that way can be far off.", "Tunnelling between branches is in the conductivity, and is left out of the shares of the heat and of the medians.", "The grains' walls are taken to scatter every phonon. The values by axis within one grain have the bulk crystal's tunnelling.", "An element's sites are numbered in the order in which the structure lists them.", "Wavevectors q are in the reciprocal axes of the conventional cell.", "The values leave out spin–orbit coupling.", "The remaining notes are on the crystal's structure and ground state.", "The gap in r²SCAN+rVV10 is typically 20 to 30% too narrow, by our tests."], "values": {"conductivity_W_per_m_K": 1.4, "conductivity_by_axis_W_per_m_K": {"a": 0.46, "b": 3.0, "c": 0.9}, "principal_conductivities_W_per_m_K": [0.37, 0.9, 3.0], "isotopically_pure_conductivity_W_per_m_K": 1.4, "conductivity_in_100_nm_grains_W_per_m_K": 1.0, "conductivity_by_axis_within_one_100_nm_grain_W_per_m_K": {"a": 0.33, "b": 2.2, "c": 0.66}, "frequency_below_which_heat_is_carried_in_100_nm_grains_cm-1": {"50%": 37, "90%": 73}, "percent_of_heat_by_the_lowest_three_branches_in_100_nm_grains": 59, "lattice_thermal_diffusivity_mm2_per_s": 1.2, "isochoric_heat_capacity_MJ_per_m3_K": 1.22, "heat_carriers": {"median_free_path_nm": 17, "median_speed_km_per_s": 1.4, "median_lifetime_ps": 12, "percent_of_heat_capacity_that_carries_half_the_heat": 2.2}, "heat_carriers_along_the_best_direction": {"median_speed_km_per_s": 1.3, "median_lifetime_ps": 10, "percent_of_heat_capacity_that_carries_half_the_heat": 2.0}, "heat_carriers_along_the_worst_direction": {"median_speed_km_per_s": 0.85, "median_lifetime_ps": 20, "percent_of_heat_capacity_that_carries_half_the_heat": 0.28}, "frequency_below_which_heat_is_carried_cm-1": {"50%": 30, "90%": 69}, "percent_of_heat_by_frequency_cm-1": {"0 to 10": 8, "10 to 20": 26, "20 to 30": 18, "30 to 40": 13, "40 to 50": 10, "50 to 60": 10, "60 to 70": 6, "70 to 80": 6, "over 80": 3}, "percent_of_heat_by_branch": {"1": 16, "2": 24, "3": 27, "4": 9, "5": 11, "6": 7, "7 to 18": 6}, "modes_that_carry_the_most_heat": [{"branch": 3, "at": "q = (0, 1/19, 0)", "equivalent_wavevectors": 2, "frequency_cm-1": 15, "speed_km_per_s": 3.4, "lifetime_ps": 160, "percent_of_heat": 5.0}, {"branch": 3, "at": "q = (1/5, 1/19, −1/11)", "equivalent_wavevectors": 4, "frequency_cm-1": 20, "speed_km_per_s": 2.9, "lifetime_ps": 52, "percent_of_heat": 2.1}, {"branch": 3, "at": "q = (1/5, 1/19, 0)", "equivalent_wavevectors": 4, "frequency_cm-1": 17, "speed_km_per_s": 3.0, "lifetime_ps": 46, "percent_of_heat": 2.0}, {"branch": 2, "at": "q = (0, 1/19, 0)", "equivalent_wavevectors": 2, "frequency_cm-1": 8, "speed_km_per_s": 1.8, "lifetime_ps": 200, "percent_of_heat": 1.8}, {"branch": 3, "at": "q = (0, 1/19, 1/11)", "equivalent_wavevectors": 4, "frequency_cm-1": 19, "speed_km_per_s": 2.9, "lifetime_ps": 40, "percent_of_heat": 1.6}, {"branch": 2, "at": "q = (1/5, 0, −1/11)", "equivalent_wavevectors": 2, "frequency_cm-1": 9, "speed_km_per_s": 1.7, "lifetime_ps": 160, "percent_of_heat": 1.3}, {"branch": 2, "at": "q = (0, 0, 1/11)", "equivalent_wavevectors": 2, "frequency_cm-1": 8, "speed_km_per_s": 1.6, "lifetime_ps": 160, "percent_of_heat": 1.2}, {"branch": 3, "at": "q = (1/5, 2/19, 0)", "equivalent_wavevectors": 4, "frequency_cm-1": 30, "speed_km_per_s": 2.9, "lifetime_ps": 33, "percent_of_heat": 1.1}], "heat_capacity_weighted_anharmonic_linewidth_percent_of_frequency": 2.5, "that_linewidth_without_four_phonon_scattering_percent": 1.4, "cubic_forces_at_classical_thermal_displacements_percent_of_harmonic": 26, "four_phonon_percent_of_heat_carrying_phonons_scattering": 25, "tunnelling_percent_of_conductivity": 3}, "structure": {"cell": {"a": 15.952, "b": 4.063, "c": 6.801, "beta": 114.14}, "sites": [["In", "2a", 0, 0, 0], ["In", "2a", 0.4903, 0, 0.4518], ["Sb", "2a", 0.1882, 0, 0.2714], ["Sb", "2a", 0.6816, 0, 0.5589], ["Se", "2a", 0.4206, 0, 0.7426], ["Se", "2a", 0.8943, 0, 0.2162]], "relaxed_in": "r²SCAN+rVV10", "starting_structure": "a calculated one from the Alexandria database"}, "ground_state": {"method": "r²SCAN+rVV10", "program": "dft", "energy_above_hull_meV_per_atom": 29, "magnetic_order": "none"}, "notes_on_the_results": {"notes": ["The direction of the lowest principal value lies along the normal to b and c.", "The conductivity would be 44% higher without four-phonon scattering, and 8% lower in the relaxation-time approximation.", "Our own correction for the longest sound waves, which phono3py's mesh samples poorly, gives 9% of the conductivity.", "Tunnelling isn't calculated again for the mean values without four-phonon scattering, with one isotope of each element and in grains, but is held at 0.05 W/(m K).", "By the fitted force constants, the lowest optical mode at Γ is 34 cm⁻¹, with 49% of its kinetic energy on Sb (25% on Sb1 and 24% on Sb2), 34% on In (18% on In2 and 16% on In1) and 18% on Se (15% on Se2); and the lowest mode of the waves that double the cell, at q = (1, 0, 1/2), is 9 cm⁻¹, with 71% of its kinetic energy on Sb (40% on Sb1 and 31% on Sb2), 16% on In (15% on In1) and 13% on Se (12% on Se1). Under 40 cm⁻¹ the fit can be off by tens of cm⁻¹, and can hide a weak instability.", "A separate calculation of its harmonic spectrum, by frozen waves, found no imaginary mode at its own wavevectors."]}, "run_times": {"this_property": ["Drawing of randomly displaced supercells: 1 s on 4 vCPUs (AMD EPYC).", "r²SCAN+rVV10 single point, 100 runs: from 7 s (30 atoms, 6 k-points) to 23 s (30 atoms, 12 k-points) on 16 vCPUs (AMD EPYC), summing to 21 min.", "r²SCAN+rVV10 single point, 148 runs: from 10 s (18 atoms, 2×2×2 k-mesh) to 26 s (24 atoms, 2×2×2 k-mesh) on 4 vCPUs (AMD EPYC), summing to 46 min.", "r²SCAN DFPT permittivity and Born charges with their ground state (6 atoms, 80 k-points, 675-point k-mesh for the density and further k-points of its own for the field's response): 1.9 min on 16 vCPUs (AMD EPYC).", "phono3py and FourPhonon, phonon Boltzmann transport with three-phonon scattering and randomly sampled four-phonon processes, after a fit of force constants to given forces (6 atoms, 2,090 three-phonon q-points): 5.5 min on 16 vCPUs (AMD EPYC).", "Together these used 11 vCPU-hours."]}}